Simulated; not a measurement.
{"property": "hyperfine couplings of a paramagnetic defect, as ESR and ENDOR would see them", "host": "wurtzite GaN", "formula": "GaN", "defect": "Mn on a site of Ga next to Sn on a site of Ga", "symbol": "Mn_Ga–Sn_Ga", "charge": 0, "spin_S": "5/2", "method": "Every coupling is calculated by DFT, and not measured, in the plane-wave PAW program VASP 6.6.1 (a patched build), with the tensors as in Szász, Hornos, Marsman and Gali (Phys. Rev. B 88, 075202). Each is under its method's name: the screened hybrid HSE06; DD-PBE0, an unscreened hybrid with a share of 1/ε∞ = 0.184 of exact exchange (with ε∞ from r²SCAN in our DFT code); the meta-GGA r²SCAN; or the GGA PBEsol. With less exact exchange a trapped carrier tends to spread further. The cell has 156 sites, on r²SCAN's lattice from our DFT code, with the Γ point alone, a cutoff of 405 eV and the PAW files Ga_d_GW, Mn_pv, N and Sn_d_GW. The starting structure and the spin came from an earlier search over sites, shapes and spins, in r²SCAN and HSE06 in our DFT code. HSE06 relaxed it at that spin, aiming at forces under 0.05 eV/Å. Each method was then made self-consistent at that one structure and spin, from HSE06's orbitals. To show the one k-point's error, which is probably smaller in the hybrids, PBEsol was also run on a 2×2×2 Monkhorst–Pack mesh. The contact term includes VASP's perturbative term for the core's polarisation at Mn and N, which VASP finds with a GGA's potential in every method. It leaves out the frozen core's polarisation at Ga and Sn. No zero-field splitting is given, since this method can't give one for spins on heavier atoms or on separate anions. The calculation is scalar-relativistic, with no spin–orbit coupling, and so has no g shift and no orbital term. It has no vibrations either. Nuclear spins, moments and abundances are from EasySpin's table, after Stone (IAEA INDC(NDS)-0658 and 0650).", "lab_check": "For transition-metal guests' own nuclei, the method missed its check against 28 measured couplings: HSE06's median error in a coupling's size was 39%, with 8 within 30%. DD-PBE0's was 39%, r²SCAN's 51% and PBEsol's 48%. Even the 16 d³ and d⁵ ions of V to Fe, which have little orbital moment, were all too small in size in HSE06, by 30 to 57%. The 5 d⁷ and d⁸ ions of Co, Ni and Cu, whose orbital term is left out, were all too large, by 15 to 216%. For nuclei other than transition-metal guests' own, the method passed its check against 73 measured couplings of 45 centres: HSE06's median error in a coupling's size was 7%, with 65 within 30%. DD-PBE0's was 7%, r²SCAN's 10% and PBEsol's 19%. HSE06's median error in 16 measured quadrupole couplings' sizes was 8%, and 58 of 71 centres had the point group of their source's model. Signs weren't checked, and many of the measured values were read from abstracts or from others' tables. Another 8 measured centres have no finished calculation.", "known_error": "In tests in HSE06 on a few centres, the largest coupling of the atom with the most spin changed by up to 7% in a cell twice as large (5 centres, in SiC, AlN, Si₃N₄ and HfO₂), by up to 3% with a higher cutoff and finer grids (9 centres), and by under 1% when relaxed further (10). In the first two of those tests, weaker couplings changed by up to 11% and 6%. All of those were at the Γ point. For five more centres in smaller cells of InGaZnO₄, In₂O₃ and ZnO, three of them at a mean-value point, the higher cutoff and finer grids changed none by over 4%. In narrower gaps the spin reaches further, and the errors are larger: for Se⁺ in Si, in PBEsol, 512 sites on a mesh changed the nearest Si's coupling by about 20%, and a weaker one by over a factor of two. Each PAW file was tested on a few small radicals or free ions, against all-electron X2C in PySCF in the same functional, with the coupling's operator by our own code. Each isotope below has VASP's error in a for the worst test with s-like spin, and for the worst with pure p or d spin, whose a comes from polarisation alone, where there was such a test. Those errors are percentages of the all-electron HSE06 value, and a positive one lies on the side away from zero. With p or d spin, much of r²SCAN's and PBEsol's difference from HSE06 in a is this error in the core's treatment, so b and the atoms' spins compare the functionals more fairly. The field gradients weren't tested in that way. Quadrupole couplings of B, Zn, Ga, Ge and In may be somewhat off. Searching 61 defects again, with three times the random moves, found a lower state at 7 of their 183 stable charges (4%).", "definitions": "Couplings are for H = S·A·I, with the state's whole spin S, and include the sign of the isotope's magnetic moment. The isotropic part a is the contact term. The axial part b is half of the dipolar principal value of largest size, so an axial tensor has a + 2b along its axis and a − b across it. At g = 2, 28.0 MHz splits a line by 1 mT. Vzz is the electric field gradient's principal value of largest size, and η is |Vxx − Vyy|/|Vzz|. In the methods other than HSE06, b and Vzz are from the principal values whose axes lie nearest to HSE06's. An atom's spin is the net spin, in electrons, of all the space that is nearer to it than to any other atom, so a vacancy's is shared among its neighbours. The parts by angular momentum are those within its PAW sphere, which misses much of a diffuse orbital and can take in some of a neighbour's. Places are in Å from the defect's middle. They and the axes are in the Cartesian frame of the primitive cell below. A small v is a vacancy.", "notes": ["Spin lies in the d shell of Mn. Except in high-spin d⁵ and octahedral d³, the missing orbital term can change its couplings by up to a factor of three, or even their sign."], "structure_in_HSE06": {"in_words": "One Sn lies on a 4-fold site of Ga, with 4 N at 2.00 to 2.05 Å. One Mn lies on a 4-fold site of Ga, with 4 N at 2.05 to 2.09 Å. Those two atoms are 3.24 Å apart.", "atoms_as_element_x_y_z_spin": ["Sn 1.62 0.01 -0.01 0.01", "Mn -1.62 -0.01 0.01 4.56", "N 0.05 1.03 -0.71 0.06", "N 1.63 -1.93 -0.67 0.00", "N 3.31 0.96 -0.66 0.01", "N 1.63 0.00 2.04 0.00", "N -3.27 0.99 -0.68 0.07", "N -1.56 -1.95 -0.68 0.06", "N -1.56 0.00 2.08 0.06"]}, "spin_on_all_atoms_by_element": {"HSE06": {"Ga": 0.1, "Mn": 4.56, "N": 0.33, "Sn": 0.01}, "DD-PBE0": {"Ga": 0.11, "Mn": 4.52, "N": 0.36, "Sn": 0.01}, "r²SCAN": {"Ga": 0.12, "Mn": 4.47, "N": 0.4, "Sn": 0.01}, "PBEsol": {"Ga": 0.16, "Mn": 4.33, "N": 0.49, "Sn": 0.02}, "PBEsol on the mesh": {"Ga": 0.17, "Mn": 4.33, "N": 0.48, "Sn": 0.02}}, "isotopes": {"⁵⁵Mn": {"I": "5/2", "γ/2π_MHz/T": 10.529, "Q_barn": 0.33, "natural_abundance_percent": 100.0, "tests_on_radicals": {"with pure d spin": {"all_electron_a_in_HSE06_MHz": -291, "VASP's_error_percent": {"HSE06": -9, "r²SCAN": 13, "PBEsol": 0}}}}, "¹¹⁹Sn": {"I": "1/2", "γ/2π_MHz/T": -15.966, "natural_abundance_percent": 8.59, "tests_on_radicals": {"with s-like spin": {"all_electron_a_in_HSE06_MHz": -4108, "VASP's_error_percent": {"HSE06": -2, "r²SCAN": -3, "PBEsol": 4}}, "with pure p spin": {"all_electron_a_in_HSE06_MHz": -1134, "VASP's_error_percent": {"HSE06": -9, "r²SCAN": -22, "PBEsol": 8}}, "VASP's_error_in_b_in_HSE06_percent": 0}}, "⁶⁹Ga": {"I": "3/2", "γ/2π_MHz/T": 10.248, "Q_barn": 0.171, "natural_abundance_percent": 60.108, "tests_on_radicals": {"with s-like spin": {"all_electron_a_in_HSE06_MHz": 1783, "VASP's_error_percent": {"HSE06": -1, "r²SCAN": -3, "PBEsol": 0}}, "with pure p spin": {"all_electron_a_in_HSE06_MHz": -310, "VASP's_error_percent": {"HSE06": 22, "r²SCAN": 31, "PBEsol": 5}}, "VASP's_error_in_b_in_HSE06_percent": -2}}, "¹⁴N": {"I": "1", "γ/2π_MHz/T": 3.078, "Q_barn": 0.02044, "natural_abundance_percent": 99.632, "tests_on_radicals": {"with s-like spin": {"all_electron_a_in_HSE06_MHz": 127, "VASP's_error_percent": {"HSE06": 2, "r²SCAN": 13, "PBEsol": 5}}, "with pure p spin": {"all_electron_a_in_HSE06_MHz": 26.2, "VASP's_error_percent": {"HSE06": 6, "r²SCAN": 67, "PBEsol": 22}}, "VASP's_error_in_b_in_HSE06_percent": 3}}}, "about_the_shells": "No symmetry was imposed on the runs. The approximate point group has those of the crystal's operations that keep the nearby atoms within 0.07 Å (0.2 Å in a flexible network, if its bonds match), and the main spins and their couplings within 15%, in HSE06 or on a mesh if one was run. Spins and tensors are averaged over it, since the supercell and its k-point often have less symmetry than the defect. Where they split like nuclei by more than that, the group found is too low. A shell is the nuclei of one element that lie about as far from the defect's middle and whose principal values match within about 5% of the largest, by symmetry or by chance. Its values are their mean, and its place, neighbours and axis are those of one of them. Only the defect's own atoms, those with the most spin and the most strongly coupled are given, and none that lies nearly as close to the defect's image in the next cell. The values are for one frozen structure, whose spin can be gathered on fewer atoms than ESR finds. A real centre that hops or tunnels between like distortions shows their average, and one on another of the host's sites may differ.", "approximate_point_group": "C1", "shells": [{"nucleus": "⁵⁵Mn", "count": 1, "role": "the defect's own and the one with the most spin in HSE06", "place_Å": "-1.62 -0.01 0.01", "neighbours": "4 N at 2.05 to 2.09 Å", "spin_on_each_atom": {"HSE06": 4.559, "DD-PBE0": 4.517, "r²SCAN": 4.468, "PBEsol": 4.333, "PBEsol on the mesh": 4.332}, "spin_in_its_sphere_in_HSE06": {"s": 0.028, "p": 0.072, "d": 4.294}, "isotropic_a_MHz": {"HSE06": -106, "DD-PBE0": -102, "r²SCAN": -72.8, "PBEsol": -83.7, "PBEsol on the mesh": -83.8}, "core's_part_of_a_in_HSE06_MHz": -224, "axial_b_MHz": {"HSE06": -0.66, "DD-PBE0": -0.61, "r²SCAN": -0.67, "PBEsol": -0.45, "PBEsol on the mesh": -0.41}, "principal_values_in_HSE06_MHz": [-108, -106, -105], "axis_of_b_in_HSE06": "0.85 0.47 -0.25", "quadrupole_coupling_eQVzz/h_MHz": {"HSE06": 16.1, "DD-PBE0": 15.9, "r²SCAN": 15.8, "PBEsol": 15.0, "PBEsol on the mesh": 14.7}, "η_in_HSE06": 0.44}, {"nucleus": "¹¹⁹Sn", "count": 1, "role": "the defect's own", "place_Å": "1.62 0.01 -0.01", "from_the_nearest_atom_with_the_most_spin_Å": 3.24, "neighbours": "4 N at 2.00 to 2.05 Å", "spin_on_each_atom": {"HSE06": 0.011, "DD-PBE0": 0.012, "r²SCAN": 0.013, "PBEsol": 0.018, "PBEsol on the mesh": 0.018}, "spin_in_its_sphere_in_HSE06": {"s": 0.003, "p": 0.003, "d": 0.005, "f": 0.001}, "isotropic_a_MHz": {"HSE06": -26.0, "DD-PBE0": -28.4, "r²SCAN": -33.4, "PBEsol": -39.8, "PBEsol on the mesh": -40.7}, "axial_b_MHz": {"HSE06": -1.05, "DD-PBE0": -1.1, "r²SCAN": -1.17, "PBEsol": -1.28, "PBEsol on the mesh": -1.25}, "principal_values_in_HSE06_MHz": [-28.1, -25.8, -24.2], "axis_of_b_in_HSE06": "-0.42 0.74 -0.52"}, {"nucleus": "⁶⁹Ga", "count": 1, "place_Å": "-0.01 -2.81 0.00", "from_the_nearest_atom_with_the_most_spin_Å": 3.23, "neighbours": "4 N at 1.90 to 1.98 Å", "spin_on_each_atom": {"HSE06": 0.01, "DD-PBE0": 0.011, "r²SCAN": 0.012, "PBEsol": 0.015, "PBEsol on the mesh": 0.015}, "spin_in_its_sphere_in_HSE06": {"s": 0.003, "p": 0.003, "d": 0.003}, "isotropic_a_MHz": {"HSE06": 10.0, "DD-PBE0": 10.9, "r²SCAN": 12.3, "PBEsol": 14.1, "PBEsol on the mesh": 15.0}, "axial_b_MHz": {"HSE06": 0.6, "DD-PBE0": 0.61, "r²SCAN": 0.6, "PBEsol": 0.64, "PBEsol on the mesh": 0.62}, "principal_values_in_HSE06_MHz": [11.2, 9.8, 9.04], "axis_of_b_in_HSE06": "0.71 -0.67 0.21", "quadrupole_coupling_eQVzz/h_MHz": {"HSE06": 16.6, "DD-PBE0": 16.5, "r²SCAN": 16.0, "PBEsol": 15.7, "PBEsol on the mesh": 15.6}, "η_in_HSE06": 0.82}, {"nucleus": "⁶⁹Ga", "count": 2, "place_Å": "-3.17 2.76 0.00", "from_the_nearest_atom_with_the_most_spin_Å": 3.17, "neighbours": "4 N at 1.90 to 1.96 Å", "spin_on_each_atom": {"HSE06": 0.009, "DD-PBE0": 0.009, "r²SCAN": 0.01, "PBEsol": 0.013, "PBEsol on the mesh": 0.013}, "spin_in_its_sphere_in_HSE06": {"s": 0.002, "p": 0.003, "d": 0.003}, "isotropic_a_MHz": {"HSE06": 9.01, "DD-PBE0": 9.74, "r²SCAN": 11.0, "PBEsol": 12.7, "PBEsol on the mesh": 13.0}, "axial_b_MHz": {"HSE06": 0.62, "DD-PBE0": 0.63, "r²SCAN": 0.61, "PBEsol": 0.66, "PBEsol on the mesh": 0.66}, "principal_values_in_HSE06_MHz": [10.3, 8.79, 7.98], "axis_of_b_in_HSE06": "-0.23 0.95 0.19", "η_in_HSE06": 0.3}, {"nucleus": "⁶⁹Ga", "count": 1, "place_Å": "0.00 0.94 2.65", "from_the_nearest_atom_with_the_most_spin_Å": 3.23, "neighbours": "4 N at 1.90 to 1.98 Å", "spin_on_each_atom": {"HSE06": 0.008, "DD-PBE0": 0.009, "r²SCAN": 0.01, "PBEsol": 0.012, "PBEsol on the mesh": 0.012}, "spin_in_its_sphere_in_HSE06": {"s": 0.002, "p": 0.004, "d": 0.002}, "isotropic_a_MHz": {"HSE06": 8.86, "DD-PBE0": 9.61, "r²SCAN": 11.3, "PBEsol": 12.7, "PBEsol on the mesh": 12.6}, "axial_b_MHz": {"HSE06": 0.65, "DD-PBE0": 0.67, "r²SCAN": 0.67, "PBEsol": 0.72, "PBEsol on the mesh": 0.72}, "principal_values_in_HSE06_MHz": [10.2, 8.55, 7.87], "axis_of_b_in_HSE06": "0.75 0.44 0.50", "quadrupole_coupling_eQVzz/h_MHz": {"HSE06": 16.0, "DD-PBE0": 15.8, "r²SCAN": 15.4, "PBEsol": 15.1, "PBEsol on the mesh": 15.0}, "η_in_HSE06": 0.81}, {"nucleus": "⁶⁹Ga", "count": 1, "place_Å": "-1.56 -1.85 -2.59", "from_the_nearest_atom_with_the_most_spin_Å": 3.19, "neighbours": "4 N at 1.91 to 1.96 Å", "spin_on_each_atom": {"HSE06": 0.007, "DD-PBE0": 0.007, "r²SCAN": 0.008, "PBEsol": 0.011, "PBEsol on the mesh": 0.01}, "spin_in_its_sphere_in_HSE06": {"s": 0.002, "p": 0.002, "d": 0.002}, "isotropic_a_MHz": {"HSE06": 8.61, "DD-PBE0": 9.3, "r²SCAN": 10.5, "PBEsol": 12.0, "PBEsol on the mesh": 12.0}, "axial_b_MHz": {"HSE06": 0.62, "DD-PBE0": 0.63, "r²SCAN": 0.61, "PBEsol": 0.66, "PBEsol on the mesh": 0.65}, "principal_values_in_HSE06_MHz": [9.86, 8.35, 7.64], "axis_of_b_in_HSE06": "-0.01 0.25 0.97", "quadrupole_coupling_eQVzz/h_MHz": {"HSE06": -9.27, "DD-PBE0": -9.14, "r²SCAN": -8.76, "PBEsol": -8.57, "PBEsol on the mesh": -8.43}, "η_in_HSE06": 0.27}, {"nucleus": "⁶⁹Ga", "count": 1, "place_Å": "-4.76 0.01 -0.01", "from_the_nearest_atom_with_the_most_spin_Å": 3.14, "neighbours": "4 N at 1.90 to 1.96 Å", "spin_on_each_atom": {"HSE06": 0.01, "DD-PBE0": 0.011, "r²SCAN": 0.012, "PBEsol": 0.015, "PBEsol on the mesh": 0.016}, "spin_in_its_sphere_in_HSE06": {"s": 0.002, "p": 0.003, "d": 0.003}, "isotropic_a_MHz": {"HSE06": 8.14, "DD-PBE0": 8.8, "r²SCAN": 9.72, "PBEsol": 11.0, "PBEsol on the mesh": 11.7}, "axial_b_MHz": {"HSE06": 0.58, "DD-PBE0": 0.59, "r²SCAN": 0.56, "PBEsol": 0.62, "PBEsol on the mesh": 0.61}, "principal_values_in_HSE06_MHz": [9.31, 8.0, 7.12], "axis_of_b_in_HSE06": "0.96 0.23 -0.16", "quadrupole_coupling_eQVzz/h_MHz": {"HSE06": -11.9, "DD-PBE0": -11.7, "r²SCAN": -11.3, "PBEsol": -10.7, "PBEsol on the mesh": -10.8}, "η_in_HSE06": 0.29}, {"nucleus": "¹⁴N", "count": 1, "place_Å": "0.05 1.03 -0.71", "from_the_nearest_atom_with_the_most_spin_Å": 2.09, "neighbours": "2 Ga at 1.92 to 1.93 Å, 1 Sn at 2.00 Å and 1 Mn at 2.09 Å", "spin_on_each_atom": {"HSE06": 0.065, "DD-PBE0": 0.07, "r²SCAN": 0.076, "PBEsol": 0.09, "PBEsol on the mesh": 0.088}, "spin_in_its_sphere_in_HSE06": {"s": 0.003, "p": 0.016}, "isotropic_a_MHz": {"HSE06": 1.8, "DD-PBE0": 1.89, "r²SCAN": 2.92, "PBEsol": 2.08, "PBEsol on the mesh": 2.02}, "core's_part_of_a_in_HSE06_MHz": -0.25, "axial_b_MHz": {"HSE06": 0.35, "DD-PBE0": 0.37, "r²SCAN": 0.39, "PBEsol": 0.41, "PBEsol on the mesh": 0.41}, "principal_values_in_HSE06_MHz": [2.51, 1.51, 1.39], "axis_of_b_in_HSE06": "0.77 0.53 -0.36", "quadrupole_coupling_eQVzz/h_MHz": {"HSE06": -1.83, "DD-PBE0": -1.8, "r²SCAN": -1.74, "PBEsol": -1.61, "PBEsol on the mesh": -1.61}, "η_in_HSE06": 0.75}], "agreement_between_methods": {"about": "Each is against HSE06. The overlap is 1 − Σ|s − s′|/Σ(|s| + |s′|) over all atoms, and is 1 where their spins are the same. The counts and the mean are over the shells above that have a principal value of 5 MHz or more in HSE06, and the mean is of the changes' sizes, in the principal value whose axis lies nearest to that of HSE06's largest.", "DD-PBE0": {"overlap_of_the_atoms'_spins": 0.99, "shells_with_the_same_sign_of_a": "7 of 7", "same_strongest_shell": true, "mean_change_in_the_largest_principal_value_percent": 7}, "r²SCAN": {"overlap_of_the_atoms'_spins": 0.98, "shells_with_the_same_sign_of_a": "7 of 7", "same_strongest_shell": true, "mean_change_in_the_largest_principal_value_percent": 23}, "PBEsol": {"overlap_of_the_atoms'_spins": 0.95, "shells_with_the_same_sign_of_a": "7 of 7", "same_strongest_shell": true, "mean_change_in_the_largest_principal_value_percent": 36}}, "host_crystal": {"space_group": "P6_3mc", "primitive_cell_Å": ["3.1839 0.0000 0.0000", "-1.5920 2.7574 0.0000", "0.0000 0.0000 5.1846"], "supercell_matrix": [[3, -1, 1], [-2, -3, 2], [1, -2, -2]], "nearest_image_Å": 12.6}, "run_times": ["a rough start in PBEsol or PBEsol+U, an HSE06 relaxation, and the couplings in HSE06 and then in the three other methods, and in PBEsol on a mesh, in VASP (156 atoms): 6,177 s on 32 vCPUs (Intel Xeon)."]}